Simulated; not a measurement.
{"formula": "RhPd2Pt5", "space_group": "Fmmm", "property": "plasma frequency and Fermi velocity", "method": {"name": "r²SCAN", "program": "The DFT code and BoltzTraP2 26.3.1", "known_error": "In our tests on 28 metals, its plasma frequencies missed the measured ones by 13% in the median and were mostly too high, most of all in the magnets Fe and FeSn, at 1.7 and 2.6 times the measured."}, "notes": ["BoltzTraP2 interpolated the bands from 11644 irreducible k-points. The sums over the Fermi surface are at 300 K, without spin–orbit coupling. The plasma frequency is Drude's, unscreened. All electrons are taken to have one mean free path λ, which isn't calculated. Correlations that make electrons heavier are left out.", "These are the figures of the magnetic order that is given, and can change much with that order.", "The remaining notes are on the crystal's structure and ground state.", "The magnetic orders were compared without spin–orbit coupling, which is strong on Rh, and can change which is lowest.", "r²SCAN can give a metal moments that are too large, or that the real one lacks, and can choose the wrong order."], "values": {"plasma_frequency_eV": 6.09, "rms_fermi_velocity_1e5_m_per_s": 4.33, "resistivity_times_mean_free_path_1e-16_ohm_m2": 6.81, "lowest_plasma_frequency_eV": 5.95, "highest_plasma_frequency_eV": 6.29, "resistivity_times_mean_free_path_along_best_axis_1e-16_ohm_m2": 6.53, "resistivity_times_mean_free_path_along_worst_axis_1e-16_ohm_m2": 7.42, "spin_polarisation_of_current_percent": 12}, "structure": {"cell": {"a": 5.536, "b": 7.864, "c": 11.076}, "sites": [["Rh", "4a", 0, 0, 0], ["Pd", "8i", 0, 0, 0.2491], ["Pt", "4b", 0, 0, 0.5], ["Pt", "16j", 0.25, 0.25, 0.124]], "relaxed_in": "r²SCAN", "starting_structure": "a calculated one from the Alexandria database"}, "ground_state": {"method": "r²SCAN", "program": "dft", "energy_above_hull_meV_per_atom": 6, "magnetic_order": "ferromagnetic"}, "notes_on_the_results": {"notes": ["The plasma frequency is 6.29 eV along a, 6.03 along b and 5.95 along c, with a root mean square of 6.09.", "The resistivity times λ is 6.53 × 10⁻¹⁶ Ω m² along a, 6.55 along b and 7.42 along c, with a harmonic mean of 6.81.", "The mean plasma frequency is 4.55 eV for the majority spin and 4.04 eV for the minority spin, which add in squares. In these sums the two spins have 0.48 and 0.66 states per eV and atom, with root-mean-square velocities of 4.98 and 3.78 × 10⁵ m/s. With one relaxation time, the current's spin polarisation is 12%, in favour of the majority spin."]}, "run_times": {"this_property": ["r²SCAN single point with band energies, 50 runs (8 atoms, 800 k-points, spin-polarised): from 21 s (bands at 106 k-points) to 49 s (bands at 485 k-points) on 16 vCPUs, summing to 26 min.", "BoltzTraP2, band interpolation and Boltzmann transport, 4 runs (8 atoms, 24 bands): from 21 s (106 irreducible k-points) to 63 s (2,032 irreducible k-points) on 4 vCPUs (AMD EPYC), summing to 2.3 min.", "BoltzTraP2, band interpolation and Boltzmann transport, 2 runs (8 atoms, 24 bands): 2.3 min (5,782 irreducible k-points) and 12 min (11,644 irreducible k-points) on 32 vCPUs (AMD EPYC).", "Together these used 15 vCPU-hours."]}}